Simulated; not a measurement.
{"formula": "KNaAs3", "space_group": "Fmmm", "property": "electric field gradients and quadrupole couplings", "method": {"name": "r²SCAN+rVV10", "program": "dft", "known_error": "In our tests on 74 crystals, 83 quadrupole couplings of various elements lay typically 10% from the measured ones, and within 25% four times in five, though small ones can be far off."}, "notes": ["The gradients are for atoms at rest. Vzz is the tensor's principal value of largest size. A coupling is the size of eQVzz/h, for the isotope's tabulated quadrupole moment Q (Stone, IAEA, INDC(NDS)-0833, 2021). A site's number counts its element's sites in the structure's order."], "caution": "Some of these results are doubtful; see the notes after them.", "structure": {"cell": {"a": 8.908, "b": 9.316, "c": 12.985}, "sites": [["K", "8h", 0, 0.2346, 0], ["Na", "8f", 0.25, 0.25, 0.25], ["As", "8i", 0, 0, 0.3112], ["As", "16n", 0.2299, 0, 0.408]], "relaxed_in": "r²SCAN+rVV10", "starting_structure": "a calculated one from the Open Quantum Materials Database"}, "values": {"sites": {"K": {"Vzz_1e21_V_per_m2": 1.03, "asymmetry": 0.88, "isotope": "39K", "quadrupole_coupling_size_MHz": 1.51, "highest_NQR_line_MHz": 0.846}, "Na": {"Vzz_1e21_V_per_m2": 0.54, "asymmetry": 0.04, "isotope": "23Na", "quadrupole_coupling_size_MHz": 1.36, "highest_NQR_line_MHz": 0.678}, "As1": {"Vzz_1e21_V_per_m2": -18.6, "asymmetry": 0.47, "Vzz_axis": "along b", "isotope": "75As", "quadrupole_coupling_size_MHz": 140, "highest_NQR_line_MHz": 72.6}, "As2": {"Vzz_1e21_V_per_m2": -18.8, "asymmetry": 0.63, "Vzz_axis": "along b", "isotope": "75As", "quadrupole_coupling_size_MHz": 142, "highest_NQR_line_MHz": 75.4}}}, "ground_state": {"method": "r²SCAN+rVV10", "program": "dft", "energy_above_hull_meV_per_atom": 23, "magnetic_order": "none"}, "notes_on_the_results": {"notes": ["By Löwdin's projections, As1's p orbital along the axis of Vzz holds 1.53 electrons, and the two across it 1.05 each on average; As2's p orbital along the axis of Vzz holds 1.55 electrons, and the two across it 1.09 each on average. These counts move charge from anions to cations, so they compare only between sites with like neighbours, and to about 0.03 electron. In our tests such counts followed large changes of a gradient, but not always those of about 10%.", "Where the asymmetry is near 1, Vzz's sign and axis say little.", "The remaining notes are on the crystal's structure and ground state.", "In r²SCAN+rVV10, a gap as narrow as this crystal's is often half the real one, or less."]}, "run_times": {"this_property": ["r²SCAN+rVV10 single point with electric field gradients (10 atoms, 147 k-points): 34 s on 4 vCPUs (Intel Xeon).", "r²SCAN+rVV10 single point (10 atoms, 147 k-points): 36 s on 4 vCPUs (Intel Xeon).", "Together these used 4.7 vCPU-minutes."]}}